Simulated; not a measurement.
{"formula": "Ir2CoGa", "space_group": "P4/mmm", "property": "band gap", "method": {"name": "HSE06, without phonons or spin–orbit coupling", "program": "dft", "known_error": "In our tests HSE06 closed several narrow gaps, of up to 0.3 eV, and an optical one of 0.75 eV. A zero can also be false where the real crystal has a lower symmetry."}, "notes": ["The remaining notes are on the crystal's structure and ground state.", "r²SCAN puts the magnetic metals Cr, Fe and Co too low in energy beside many of their compounds, so one that has been made can seem unstable, most of all where that element is among its competing phases.", "r²SCAN can give a metal moments that are too large, or that the real one lacks, and can choose the wrong order."], "caution": "The crystal's structure or ground state is in some doubt; see the notes after the results.", "values": {"band_gap_eV": 0.0}, "structure": {"cell": {"a": 2.987, "c": 6.005}, "sites": [["Ir", "2g", 0, 0, 0.2498], ["Co", "1c", 0.5, 0.5, 0], ["Ga", "1d", 0.5, 0.5, 0.5]], "relaxed_in": "r²SCAN", "starting_structure": "a calculated one from the Alexandria database"}, "ground_state": {"method": "r²SCAN", "program": "dft", "energy_above_hull_meV_per_atom": 74, "band_gap_eV": 0.0, "band_gap_with_spin_orbit_eV": 0.0, "magnetic_order": "ferromagnetic"}, "notes_on_the_results": {"notes": ["Neither spin has a gap at the Fermi level in HSE06.", "The remaining notes are on the crystal's structure and ground state.", "The crystal's relaxation moved far from the starting structure.", "Another structure of this formula, one built by analogy with a form of Ir₂FeGa, in space group Fm-3m, lies 41 meV per atom below the crystal."]}, "run_times": {"this_property": ["HSE06 single point with band energies (4 atoms, 405 k-points, bands at 11 k-points, spin-polarised): 41 s on 16 vCPUs (Intel Xeon).", "HSE06 single point (4 atoms, 405 k-points, spin-polarised): 21 s on 16 vCPUs (Intel Xeon).", "Together these used 17 vCPU-minutes."]}}